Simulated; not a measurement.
{"material": "Ni(111) on YAlO₃(100) (orthorhombic perovskite structure)", "family": "metal films on oxides and halides", "design": {"metal": "Ni(111)", "substrate": "YAlO3(100)"}, "interface": "Ni(111) on YAlO₃(100) (orthorhombic perovskite structure)", "metal_structure": "fcc", "model": "A clean film on a clean face, at 0 K. It is strained to a common cell with at least six of its atoms to a layer, and never to a smaller one or a multiple of that, even where the two lattices match, so it usually meets the face at many different sites. The work of adhesion is the work to part them, or twice the metal's surface energy if that is less. The contact angle follows from it by the Young–Dupré equation.", "method": "r²SCAN+rVV10 with PAW at 450 eV, in the DFT code. The learned potential PET-MAD searched for the face's reconstruction and the film's placing, and DFT relaxed the lowest that it found, with the ceramic's lower half held and the film's outer layers rigid. There is no dipole correction. Each material's crystal and surface energy, and an insulator's band edges, were calculated once beforehand, and aren't among this design's timed runs.", "check_against_measurements": {"summary": "The work of adhesion was compared with published wetting, mostly read at second hand (Harding 1970, Ogino 1973, Li 1992, Gladkikh 2015, and others). Nearly all is of liquid drops, whose works were divided by 0.78, the median ratio of the liquids' measured tensions to the calculated surface energies. On 46 pairs, changes were 0.73 J/m² off, against 0.84 for predicting none, but changes of substrate alone were no better than predicting none, and Fe, Co and Ni on silica came out about 1 J/m² too low. So the least change is supported only for a change of metal. A single contact angle, fitted to all pairs, does better, at 0.60. Pairs that reacted in the laboratory were left out, though some are allowed here, such as Ti on MgO. The angle was not scored, and the height and the barrier are unchecked. Three pairs that were found later, on Y₂O₃ and BaTiO₃, were missed by 0.4 to 0.6 J/m², and leave those figures nearly as they are. Only 16 of the listed crystals were compared, so the rest are unchecked, as are films of Sb, Bi and compounds.", "properties": {"work of adhesion": {"bar": "missed, with an error in a change of 0.73 J/m² where at most 0.45 was allowed, and 73% of signs right where 80% were needed", "least_change_taken_as_resolved": "0.8 J/m²"}}, "failed": {"a work of adhesion's change between two substrates": "an error in a change of 0.68 J/m², against a bar of 0.45 and 0.60 for predicting no change"}}, "known_limit": "The work to part is the strained film's, while the metal's surface energy is the unstrained one. The contact angle, the cap on the work of adhesion and any interface energy therefore mix the two, and may be biased where the strain changes the film's area by over 5%, as it does in this cell. The size of that bias wasn't calculated.", "warnings": ["The pair was screened for reactions by a potential with no spin, which can miss this metal's."], "work_of_adhesion_J_per_m2": 1.5, "work_to_part_J_per_m2": 1.5, "work_to_part_before_sides_relax_J_per_m2": 1.82, "work_to_part_by_PET_MAD_J_per_m2": 1.2, "given_back_as_sides_relax_J_per_m2": {"film": 0.09, "ceramic": 0.23}, "contact_angle_degrees": 113, "metal_surface_energy_J_per_m2": 2.47, "ceramic_surface_energy_mean_of_both_faces_J_per_m2": 1.93, "first_layer_above_highest_ceramic_atom_angstrom": 1.74, "first_layer_to_nearest_ceramic_atom": {"Ni–O": {"least_angstrom": 1.93, "mean_angstrom": 2.54, "film_atoms": 20, "film_atoms_near_the_least": 8, "near_means_within_angstrom": 0.35}, "Ni–Y": {"least_angstrom": 2.69, "mean_angstrom": 3.26, "film_atoms": 20, "film_atoms_near_the_least": 6, "near_means_within_angstrom": 0.35}, "Ni–Al": {"least_angstrom": 2.78, "mean_angstrom": 3.4, "film_atoms": 20, "film_atoms_near_the_least": 2, "near_means_within_angstrom": 0.35}}, "in_the_top_angstrom_of_a_cell_of_the_bare_face": "4 O, 1 Y and 2 Al", "area_angstrom2": 114.2, "film_principal_strains": [0.0543, 0.0405], "angle_as_laid_between_film_shortest_in_plane_bond_and_face_shortest_repeat_degrees": 0.0, "k_mesh": [5, 1, 1], "electron_barrier_with_HSE06_edges_eV": 3.34, "ceramic_HSE06_gap_on_its_mesh_eV": 7.38, "barrier_range_over_the_middle_atoms_eV": 0.3, "barrier_definition": "The bulk's HSE06 conduction edge, lined up on the electrostatic potential at the slab's middle atoms, less the slab's r²SCAN+rVV10 Fermi level. The range is the span of those atoms' line-ups. That span is between single sites of a thin, relaxed slab, and isn't the mean's error. In 173 test designs the innermost atoms alone moved the mean by at most about 0.25 eV.", "bulk_HSE06_and_r2SCAN_edges_seconds_on_16_CPUs": 37, "crystals": ["YAlO₃ is indexed in Pnma, with a = 5.310 Å, b = 7.362 Å, c = 5.168 Å, as DFT relaxed it. It started from the Materials Project's entry mp-3792, which PET-MAD relaxed first."], "structure_relaxed_by_PET_MAD": {"cell_angstrom": [[0.0, 5.168, 0.0], [-22.086, 0.0, 0.0], [0.0, 0.0, 28.516]], "elements": ["O", "O", "O", "O", "O", "O", "Y", "Y", "Y", "O", "O", "O", "Al", "Al", "Al", "Al", "Al", "Al", "O", "O", "O", "Y", "Y", "Y", "O", "O", "O", "O", "O", "O", "O", "O", "O", "O", "O", "O", "Y", "Y", "Y", "O", "O", "O", "Al", "Al", "Al", "Al", "Al", "Al", "O", "O", "O", "Y", "Y", "Y", "O", "O", "O", "O", "O", "O", "O", "O", "O", "O", "O", "O", "Y", "Y", "Y", "O", "O", "O", "Al", "Al", "Al", "Al", "Al", "Al", "O", "O", "O", "Y", "Y", "Y", "O", "O", "O", "O", "O", "O", "O", "O", "O", "O", "O", "O", "Y", "Y", "Y", "O", "O", "O", "Al", "Al", "Al", "Al", "Al", "Al", "O", "O", "O", "Y", "Y", "Y", "O", "O", "O", "O", "O", "O", "Ni", "Ni", "Ni", "Ni", "Ni", "Ni", "Ni", "Ni", "Ni", "Ni", "Ni", "Ni", "Ni", "Ni", "Ni", "Ni", "Ni", "Ni", "Ni", "Ni", "Ni", "Ni", "Ni", "Ni", "Ni", "Ni", "Ni", "Ni", "Ni", "Ni", "Ni", "Ni", "Ni", "Ni", "Ni", "Ni", "Ni", "Ni", "Ni", "Ni", "Ni", "Ni", "Ni", "Ni", "Ni", "Ni", "Ni", "Ni", "Ni", "Ni", "Ni", "Ni", "Ni", "Ni", "Ni", "Ni", "Ni", "Ni", "Ni", "Ni", "Ni", "Ni", "Ni", "Ni", "Ni", "Ni", "Ni", "Ni", "Ni", "Ni", "Ni", "Ni", "Ni", "Ni", "Ni", "Ni", "Ni", "Ni", "Ni", "Ni"], "positions_angstrom": [[-7.246, 1.644, 5.5], [-14.608, 1.644, 5.5], [-21.97, 1.644, 5.5], [-3.8, 1.644, 5.5], [-11.162, 1.644, 5.5], [-18.524, 1.644, 5.5], [-1.842, 2.442, 6.146], [-9.204, 2.442, 6.146], [-16.566, 2.442, 6.146], [-5.522, 4.74, 6.19], [-12.885, 4.74, 6.19], [-20.247, 4.74, 6.19], [-21.984, 0.127, 6.499], [-7.26, 0.127, 6.499], [-14.622, 0.127, 6.499], [-3.785, 0.127, 6.499], [-11.147, 0.127, 6.499], [-18.509, 0.127, 6.499], [-1.841, 0.217, 6.425], [-9.203, 0.217, 6.425], [-16.566, 0.217, 6.425], [-5.522, 2.555, 6.552], [-12.885, 2.555, 6.552], [-20.247, 2.555, 6.552], [-3.39, 3.669, 7.439], [-10.752, 3.669, 7.439], [-18.114, 3.669, 7.439], [-0.292, 3.669, 7.439], [-7.655, 3.669, 7.439], [-15.017, 3.669, 7.439], [-4.002, 1.036, 8.054], [-11.364, 1.036, 8.054], [-18.726, 1.036, 8.054], [-7.042, 1.036, 8.054], [-14.404, 1.036, 8.054], [-21.766, 1.036, 8.054], [-1.841, 5.053, 8.748], [-9.203, 5.053, 8.748], [-16.565, 5.053, 8.748], [-5.522, 3.032, 8.93], [-12.884, 3.032, 8.93], [-20.246, 3.032, 8.93], [-22.054, 2.597, 9.038], [-7.33, 2.597, 9.038], [-14.692, 2.597, 9.038], [-3.714, 2.597, 9.038], [-11.076, 2.597, 9.038], [-18.438, 2.597, 9.038], [-1.841, 2.172, 9.087], [-9.203, 2.172, 9.087], [-16.565, 2.172, 9.087], [-5.522, 0.053, 9.427], [-12.884, 0.053, 9.427], [-20.246, 0.053, 9.427], [-0.323, 4.102, 10.169], [-7.685, 4.102, 10.169], [-15.048, 4.102, 10.169], [-3.358, 4.102, 10.169], [-10.72, 4.102, 10.169], [-18.082, 4.102, 10.169], [-7.051, 1.527, 10.679], [-14.418, 1.529, 10.679], [-21.77, 1.529, 10.693], [-3.988, 1.528, 10.681], [-11.357, 1.527, 10.679], [-18.722, 1.529, 10.692], [-1.836, 2.632, 11.388], [-9.204, 2.639, 11.382], [-16.57, 2.632, 11.383], [-5.521, 4.75, 11.677], [-12.886, 4.749, 11.675], [-20.244, 4.74, 11.681], [-0.013, -0.009, 11.773], [-7.382, -0.002, 11.77], [-14.747, -0.004, 11.76], [-3.659, -0.005, 11.763], [-11.026, -0.002, 11.769], [-18.39, -0.01, 11.772], [-1.83, 0.428, 11.888], [-9.204, 0.439, 11.898], [-16.574, 0.43, 11.882], [-5.523, 2.502, 12.05], [-12.884, 2.502, 12.048], [-20.244, 2.496, 12.077], [-3.354, 3.611, 12.778], [-10.722, 3.615, 12.789], [-18.08, 3.615, 12.828], [-0.319, 3.618, 12.831], [-7.686, 3.614, 12.789], [-15.057, 3.612, 12.778], [-3.963, 1.032, 13.401], [-11.346, 1.055, 13.404], [-18.707, 1.033, 13.431], [-7.067, 1.053, 13.405], [-14.444, 1.033, 13.398], [-21.778, 1.031, 13.433], [-1.833, 5.127, 14.183], [-9.207, 5.143, 14.195], [-16.57, 5.129, 14.174], [-5.494, 2.881, 14.321], [-12.915, 2.884, 14.32], [-20.24, 2.905, 14.335], [-0.062, 2.617, 14.387], [-7.421, 2.64, 14.346], [-14.808, 2.633, 14.32], [-3.597, 2.632, 14.323], [-10.99, 2.642, 14.347], [-18.336, 2.619, 14.389], [-1.842, 2.134, 14.54], [-9.206, 2.175, 14.599], [-16.557, 2.126, 14.564], [-5.505, 5.125, 14.772], [-12.906, 5.131, 14.776], [-20.243, 5.122, 14.793], [-0.213, 4.137, 15.483], [-7.523, 4.18, 15.324], [-14.968, 4.134, 15.358], [-3.444, 4.137, 15.356], [-10.896, 4.183, 15.325], [-18.172, 4.151, 15.465], [-2.772, 4.199, 17.135], [-2.643, 6.756, 17.162], [-4.844, 5.554, 17.314], [-7.078, 4.165, 17.152], [-4.864, 7.99, 17.195], [-7.004, 6.73, 17.212], [-9.209, 5.486, 17.298], [-11.345, 4.162, 17.153], [-9.216, 7.934, 17.169], [-11.427, 6.736, 17.211], [-13.58, 5.548, 17.322], [-15.666, 4.227, 17.129], [-13.581, 8.017, 17.19], [-15.836, 6.791, 17.15], [-18.131, 5.468, 17.058], [-20.267, 4.157, 17.387], [-18.135, 8.072, 17.1], [-20.298, 6.749, 17.179], [-0.382, 5.454, 17.054], [-0.368, 8.057, 17.094], [-1.152, 4.173, 19.047], [-1.072, 6.748, 19.011], [-3.285, 5.478, 19.121], [-5.554, 4.166, 19.1], [-3.321, 8.05, 19.099], [-5.537, 6.793, 19.151], [-7.713, 5.454, 19.129], [-9.92, 4.137, 19.116], [-7.739, 8.047, 19.104], [-9.94, 6.761, 19.132], [-12.102, 5.43, 19.127], [-14.344, 4.169, 19.127], [-12.139, 8.056, 19.097], [-14.397, 6.799, 19.127], [-16.554, 5.454, 19.042], [-18.737, 4.178, 19.132], [-16.569, 8.082, 19.054], [-18.726, 6.742, 19.043], [-21.011, 5.489, 19.13], [-21.024, 8.015, 19.141], [0.385, 4.174, 21.015], [0.385, 6.758, 21.015], [-1.824, 5.466, 21.015], [-4.033, 4.174, 21.015], [-1.824, 8.05, 21.015], [-4.033, 6.758, 21.015], [-6.241, 5.466, 21.015], [-8.45, 4.174, 21.015], [-6.241, 8.05, 21.015], [-8.45, 6.758, 21.015], [-10.659, 5.466, 21.015], [-12.867, 4.174, 21.015], [-10.659, 8.05, 21.015], [-12.867, 6.758, 21.015], [-15.076, 5.466, 21.015], [-17.284, 4.174, 21.015], [-15.076, 8.05, 21.015], [-17.284, 6.758, 21.015], [-19.493, 5.466, 21.015], [-19.493, 8.05, 21.015], [-2.56, 4.174, 23.016], [-2.56, 6.758, 23.016], [-4.769, 5.466, 23.016], [-6.978, 4.174, 23.016], [-4.769, 8.051, 23.016], [-6.978, 6.758, 23.016], [-9.186, 5.466, 23.016], [-11.395, 4.174, 23.016], [-9.186, 8.051, 23.016], [-11.395, 6.758, 23.016], [-13.603, 5.466, 23.016], [-15.812, 4.174, 23.016], [-13.603, 8.051, 23.016], [-15.812, 6.758, 23.016], [-18.021, 5.466, 23.016], [-20.229, 4.174, 23.016], [-18.021, 8.051, 23.016], [-20.229, 6.758, 23.016], [-0.352, 5.466, 23.016], [-0.352, 8.051, 23.016]]}, "structure_relaxed_by_DFT": {"cell_angstrom": [[0.0, 5.168, 0.0], [-22.086, 0.0, 0.0], [0.0, 0.0, 28.516]], "elements": ["O", "O", "O", "O", "O", "O", "Y", "Y", "Y", "O", "O", "O", "Al", "Al", "Al", "Al", "Al", "Al", "O", "O", "O", "Y", "Y", "Y", "O", "O", "O", "O", "O", "O", "O", "O", "O", "O", "O", "O", "Y", "Y", "Y", "O", "O", "O", "Al", "Al", "Al", "Al", "Al", "Al", "O", "O", "O", "Y", "Y", "Y", "O", "O", "O", "O", "O", "O", "O", "O", "O", "O", "O", "O", "Y", "Y", "Y", "O", "O", "O", "Al", "Al", "Al", "Al", "Al", "Al", "O", "O", "O", "Y", "Y", "Y", "O", "O", "O", "O", "O", "O", "O", "O", "O", "O", "O", "O", "Y", "Y", "Y", "O", "O", "O", "Al", "Al", "Al", "Al", "Al", "Al", "O", "O", "O", "Y", "Y", "Y", "O", "O", "O", "O", "O", "O", "Ni", "Ni", "Ni", "Ni", "Ni", "Ni", "Ni", "Ni", "Ni", "Ni", "Ni", "Ni", "Ni", "Ni", "Ni", "Ni", "Ni", "Ni", "Ni", "Ni", "Ni", "Ni", "Ni", "Ni", "Ni", "Ni", "Ni", "Ni", "Ni", "Ni", "Ni", "Ni", "Ni", "Ni", "Ni", "Ni", "Ni", "Ni", "Ni", "Ni", "Ni", "Ni", "Ni", "Ni", "Ni", "Ni", "Ni", "Ni", "Ni", "Ni", "Ni", "Ni", "Ni", "Ni", "Ni", "Ni", "Ni", "Ni", "Ni", "Ni", "Ni", "Ni", "Ni", "Ni", "Ni", "Ni", "Ni", "Ni", "Ni", "Ni", "Ni", "Ni", "Ni", "Ni", "Ni", "Ni", "Ni", "Ni", "Ni", "Ni"], "positions_angstrom": [[-7.246, 1.644, 5.5], [-14.608, 1.644, 5.5], [-21.97, 1.644, 5.5], [-3.8, 1.644, 5.5], [-11.162, 1.644, 5.5], [-18.524, 1.644, 5.5], [-1.842, 2.442, 6.146], [-9.204, 2.442, 6.146], [-16.566, 2.442, 6.146], [-5.522, 4.74, 6.19], [-12.885, 4.74, 6.19], [-20.247, 4.74, 6.19], [-21.984, 0.127, 6.499], [-7.26, 0.127, 6.499], [-14.622, 0.127, 6.499], [-3.785, 0.127, 6.499], [-11.147, 0.127, 6.499], [-18.509, 0.127, 6.499], [-1.841, 0.217, 6.425], [-9.203, 0.217, 6.425], [-16.566, 0.217, 6.425], [-5.522, 2.555, 6.552], [-12.885, 2.555, 6.552], [-20.247, 2.555, 6.552], [-3.39, 3.669, 7.439], [-10.752, 3.669, 7.439], [-18.114, 3.669, 7.439], [-0.292, 3.669, 7.439], [-7.655, 3.669, 7.439], [-15.017, 3.669, 7.439], [-4.002, 1.036, 8.054], [-11.364, 1.036, 8.054], [-18.726, 1.036, 8.054], [-7.042, 1.036, 8.054], [-14.404, 1.036, 8.054], [-21.766, 1.036, 8.054], [-1.841, 5.053, 8.748], [-9.203, 5.053, 8.748], [-16.565, 5.053, 8.748], [-5.522, 3.032, 8.93], [-12.884, 3.032, 8.93], [-20.246, 3.032, 8.93], [-22.054, 2.597, 9.038], [-7.33, 2.597, 9.038], [-14.692, 2.597, 9.038], [-3.714, 2.597, 9.038], [-11.076, 2.597, 9.038], [-18.438, 2.597, 9.038], [-1.841, 2.172, 9.087], [-9.203, 2.172, 9.087], [-16.565, 2.172, 9.087], [-5.522, 0.053, 9.427], [-12.884, 0.053, 9.427], [-20.246, 0.053, 9.427], [-0.323, 4.102, 10.169], [-7.685, 4.102, 10.169], [-15.048, 4.102, 10.169], [-3.358, 4.102, 10.169], [-10.72, 4.102, 10.169], [-18.082, 4.102, 10.169], [-7.05, 1.525, 10.662], [-14.418, 1.528, 10.663], [-21.768, 1.528, 10.679], [-3.986, 1.528, 10.666], [-11.358, 1.525, 10.661], [-18.72, 1.528, 10.677], [-1.837, 2.632, 11.391], [-9.203, 2.64, 11.385], [-16.568, 2.633, 11.382], [-5.52, 4.755, 11.666], [-12.888, 4.754, 11.666], [-20.242, 4.743, 11.672], [-0.013, -0.004, 11.772], [-7.381, 0.004, 11.763], [-14.745, 0.002, 11.755], [-3.659, 0.001, 11.758], [-11.026, 0.004, 11.763], [-18.389, -0.004, 11.769], [-1.83, 0.431, 11.872], [-9.204, 0.441, 11.876], [-16.573, 0.435, 11.864], [-5.526, 2.506, 12.037], [-12.88, 2.505, 12.036], [-20.242, 2.499, 12.064], [-3.356, 3.619, 12.76], [-10.731, 3.62, 12.758], [-18.074, 3.621, 12.809], [-0.316, 3.622, 12.808], [-7.678, 3.619, 12.759], [-15.056, 3.618, 12.76], [-3.973, 1.032, 13.38], [-11.351, 1.06, 13.379], [-18.709, 1.034, 13.411], [-7.059, 1.058, 13.38], [-14.436, 1.036, 13.375], [-21.767, 1.03, 13.413], [-1.842, 5.122, 14.184], [-9.205, 5.158, 14.189], [-16.56, 5.125, 14.166], [-5.5, 2.888, 14.292], [-12.911, 2.889, 14.293], [-20.237, 2.915, 14.309], [-0.067, 2.627, 14.347], [-7.426, 2.656, 14.31], [-14.805, 2.639, 14.29], [-3.6, 2.636, 14.288], [-10.984, 2.658, 14.309], [-18.328, 2.633, 14.354], [-1.844, 2.133, 14.49], [-9.206, 2.188, 14.542], [-16.552, 2.124, 14.537], [-5.514, 5.118, 14.742], [-12.895, 5.121, 14.744], [-20.238, 5.116, 14.774], [-0.209, 4.117, 15.458], [-7.522, 4.181, 15.29], [-14.951, 4.121, 15.337], [-3.46, 4.113, 15.342], [-10.892, 4.182, 15.289], [-18.17, 4.142, 15.446], [-2.737, 4.206, 17.159], [-2.612, 6.762, 17.189], [-4.835, 5.567, 17.309], [-7.076, 4.167, 17.166], [-4.855, 8.01, 17.195], [-7.0, 6.731, 17.235], [-9.213, 5.507, 17.308], [-11.354, 4.168, 17.165], [-9.215, 7.958, 17.176], [-11.426, 6.74, 17.237], [-13.581, 5.565, 17.31], [-15.689, 4.225, 17.146], [-13.59, 8.031, 17.196], [-15.819, 6.797, 17.161], [-18.112, 5.466, 17.076], [-20.281, 4.159, 17.373], [-18.12, 8.063, 17.109], [-20.267, 6.747, 17.214], [-0.388, 5.459, 17.074], [-0.371, 8.049, 17.108], [-1.127, 4.181, 19.079], [-1.08, 6.766, 19.044], [-3.29, 5.49, 19.149], [-5.54, 4.178, 19.123], [-3.312, 8.056, 19.135], [-5.537, 6.803, 19.167], [-7.727, 5.461, 19.16], [-9.916, 4.154, 19.142], [-7.732, 8.049, 19.132], [-9.95, 6.769, 19.157], [-12.126, 5.441, 19.156], [-14.346, 4.182, 19.147], [-12.145, 8.062, 19.127], [-14.4, 6.803, 19.15], [-16.573, 5.47, 19.083], [-18.753, 4.18, 19.156], [-16.579, 8.084, 19.091], [-18.74, 6.751, 19.056], [-21.01, 5.493, 19.16], [-21.016, 8.021, 19.172], [0.379, 4.181, 21.073], [0.379, 6.765, 21.073], [-1.83, 5.473, 21.073], [-4.038, 4.181, 21.073], [-1.83, 8.057, 21.073], [-4.038, 6.765, 21.073], [-6.247, 5.473, 21.073], [-8.456, 4.181, 21.073], [-6.247, 8.057, 21.073], [-8.456, 6.765, 21.073], [-10.664, 5.473, 21.073], [-12.873, 4.181, 21.073], [-10.664, 8.057, 21.073], [-12.873, 6.765, 21.073], [-15.082, 5.473, 21.073], [-17.29, 4.181, 21.073], [-15.082, 8.057, 21.073], [-17.29, 6.765, 21.073], [-19.499, 5.473, 21.073], [-19.499, 8.057, 21.073], [-2.566, 4.181, 23.075], [-2.566, 6.765, 23.075], [-4.775, 5.473, 23.075], [-6.983, 4.181, 23.075], [-4.775, 8.057, 23.075], [-6.983, 6.765, 23.075], [-9.192, 5.473, 23.075], [-11.4, 4.181, 23.075], [-9.192, 8.057, 23.075], [-11.4, 6.765, 23.075], [-13.609, 5.473, 23.075], [-15.818, 4.181, 23.075], [-13.609, 8.057, 23.075], [-15.818, 6.765, 23.075], [-18.026, 5.473, 23.075], [-20.235, 4.181, 23.075], [-18.026, 8.057, 23.075], [-20.235, 6.765, 23.075], [-0.357, 5.473, 23.075], [-0.357, 8.057, 23.075]]}, "run_times": ["search of a film's placings with PET-MAD (200 atoms): 139 s on 16 vCPUs (Intel Xeon).", "r²SCAN+rVV10 relaxation of a slab (200 atoms): 935 s on 60 vCPUs (AMD EPYC).", "r²SCAN+rVV10 relaxation of a slab, 4 runs (80 to 120 atoms): 178 to 787 s each on 16 vCPUs (AMD EPYC, Intel Xeon).", "r²SCAN+rVV10 levels of a slab (200 atoms): 181 s on 60 vCPUs (Intel Xeon)."]}